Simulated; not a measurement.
{"formula": "YPt4ZnAl2", "space_group": "R-3m", "property": "relaxed structure and formation energy", "method": {"name": "r²SCAN", "program": "our DFT code", "known_error": "On alloys and other crystals with few anions or none in our tests, it missed measured formation enthalpies by 0.05 eV per atom and volumes by 1.5% on average. Its competing phases and elements may have used any of our builds. Put on one zero, their energies agreed within 0.13 meV per atom in nine of ten, but about one magnetic run in fifty ended in another state."}, "notes": ["A learned potential took the relaxation's first steps, and DFT finished it. No distortion of lower symmetry was looked for, except any that an order of spins or orbitals brings, so the crystal may be unstable against one.", "The values with spin–orbit coupling rest on a further run, with no atom moved. All the others leave it out. In our tests on six compounds, our DFT code and VASP differed by 0.01 eV per atom on average in the coupling's effect on the formation energy.", "The hull is built from a list of measured and predicted phases of these elements, in the same method. Most of those were relaxed by a learned potential and then loosely by DFT, which in a few left the potential's cell as it was.", "In our tests the cohesive energies of 22 transition metals missed by 0.4 eV per atom on average, and a compound carries its elements' errors in proportion.", "The states at the Fermi level are averaged over about 0.1 eV.", "A label such as Pt1 counts that element's sites, in the structure's order.", "The formation energy is relative to hcp Y (ferromagnetic in r²SCAN, unlike the real metal; the moments lower that metal by about 40 meV per Y atom), fcc Pt, hcp Zn and fcc Al.", "Our list of phases has no other structure of this formula, so none was compared."], "values": {"formation_energy_eV_per_atom": -1.034, "energy_above_hull_meV_per_atom": 67, "cohesive_energy_eV_per_atom": 5.47, "band_gap_eV": 0.0, "states_at_fermi_level_per_eV_per_atom": 0.31, "unenhanced_sommerfeld_coefficient_mJ_per_K2_per_mol_of_atoms": 0.72, "density_g_per_cm3": 12.25, "volume_Å3_per_atom": 16.75, "magnetic_order": "none", "formation_energy_with_spin_orbit_eV_per_atom": -1.002, "band_gap_with_spin_orbit_eV": 0.0, "states_at_fermi_level_with_spin_orbit_per_eV_per_atom": 0.33, "dimensions_of_bonding": 3, "is_polar": false, "nearest_neighbours_Å": {"Pt–Zn": 2.52, "Pt–Al": 2.53, "Y–Pt": 3.03}, "neighbours": {"Y": "8 Pt (6 at 3.03 and 2 at 3.44 Å) and 6 Al at 3.43 Å", "Pt1": "3 Zn at 2.60 Å, 4 Al (3 at 2.66 and 1 at 2.76 Å), 6 Pt (3 at 2.96 and 3 at 3.00 Å) and 1 Y at 3.44 Å", "Pt2": "1 Zn at 2.52 Å, 3 Al at 2.53 Å, 3 Pt at 2.96 Å and 3 Y at 3.03 Å", "Zn": "8 Pt (2 at 2.52 and 6 at 2.60 Å) [cube]", "Al": "7 Pt (3 at 2.53, 3 at 2.66 and 1 at 2.76 Å), 3 Zn at 3.10 Å and 3 Y at 3.43 Å"}, "lowest_mixture_of_other_formulas": [{"formula": "YPt3Al2", "space_group": "P6_3/mmc", "share_of_atoms": 0.682, "formation_energy_eV_per_atom": -1.257, "structure_is_from": "OQMD"}, {"formula": "Pt6Zn5Al", "space_group": "Immm", "share_of_atoms": 0.271, "formation_energy_eV_per_atom": -0.721, "structure_is_from": "Alexandria"}, {"formula": "Y2Pt4Zn3", "space_group": "Cmce", "share_of_atoms": 0.025, "formation_energy_eV_per_atom": -0.977, "structure_is_from": "OQMD"}, {"formula": "Y6Pt13Zn4", "space_group": "Im-3m", "share_of_atoms": 0.022, "formation_energy_eV_per_atom": -1.118, "structure_is_by_analogy": true}], "energy_above_that_mixture_meV_per_atom": 67}, "structure": {"cell": {"a": 4.243, "c": 25.79}, "sites": [["Y", "3a", 0, 0, 0], ["Pt", "6c", 0, 0, 0.1333], ["Pt", "6c", 0, 0, 0.4022], ["Zn", "3b", 0, 0, 0.5], ["Al", "6c", 0, 0, 0.2404]], "relaxed_in": "r²SCAN", "before_relaxation": {"source": "a calculated one from the Alexandria database", "space_group": "R-3m", "cell": {"a": 4.284, "c": 25.788}, "sites": [["Y", "3a", 0, 0, 0], ["Pt", "6c", 0, 0, 0.1326], ["Pt", "6c", 0, 0, 0.4012], ["Zn", "3b", 0, 0, 0.5], ["Al", "6c", 0, 0, 0.2411]]}}, "notes_on_the_results": {"notes": ["No lower state came from starting with parallel spins."]}, "run_times": {"relaxation_and_ground_state": ["The learned potential PET-MAD, first guess at the structure, which DFT may not use (8 atoms): 14 s on 4 vCPUs (AMD EPYC).", "Our DFT code, r²SCAN single point, 5 runs (8 atoms): from 8 s (81 k-points, spin-polarised) to 14 s (722 k-points) on 4 vCPUs (AMD EPYC), summing to 57 s.", "Our DFT code, r²SCAN relaxation (8 atoms, 338 k-points, 5 steps): 8 s on 16 vCPUs (AMD EPYC).", "Our DFT code, r²SCAN single point with band energies (8 atoms, 392 k-points, bands at 180 k-points): 9 s on 16 vCPUs (AMD EPYC).", "Our DFT code, r²SCAN single point with density of states (8 atoms, 196 k-points, 1,568-point k-mesh for the density of states): 13 s on 4 vCPUs (AMD EPYC).", "Our DFT code, r²SCAN+SOC single point with density of states (8 atoms, 196 k-points, 1,568-point k-mesh for the density of states): 18 s on 16 vCPUs (AMD EPYC).", "Together these used 15 vCPU-minutes."]}}